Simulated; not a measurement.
{"formula": "LuNi2", "space_group": "Fd-3m", "property": "plasma frequency and Fermi velocity", "method": {"name": "r²SCAN", "program": "The DFT code and BoltzTraP2 26.3.1", "known_error": "In our tests on 28 metals, its plasma frequencies missed the measured ones by 13% in the median and were mostly too high, most of all in the magnets Fe and FeSn, at 1.7 and 2.6 times the measured."}, "notes": ["BoltzTraP2 interpolated the bands from 511 irreducible k-points. The sums over the Fermi surface are at 300 K, without spin–orbit coupling. The plasma frequency is Drude's, unscreened. All electrons are taken to have one mean free path λ, which isn't calculated. Correlations that make electrons heavier are left out."], "caution": "The crystal's structure or ground state is in some doubt; see the notes after the results.", "values": {"plasma_frequency_eV": 3.33, "rms_fermi_velocity_1e5_m_per_s": 3.26, "resistivity_times_mean_free_path_1e-16_ohm_m2": 15.5}, "structure": {"origin_choice": 2, "cell": {"a": 7.002}, "sites": [["Lu", "8a", 0.125, 0.125, 0.125], ["Ni", "16d", 0.5, 0.5, 0.5]], "relaxed_in": "r²SCAN", "starting_structure": "a measured one from the Crystallography Open Database"}, "ground_state": {"method": "r²SCAN", "program": "dft", "energy_above_hull_meV_per_atom": 0, "magnetic_order": "none"}, "notes_on_the_results": {"notes": ["On their own k-mesh, these sums have 0.57 states per eV and atom at the Fermi level.", "The remaining notes are on the crystal's structure and ground state.", "Learned potentials relaxed some other structures of this formula and put them higher, and DFT didn't calculate them, so one may still be lower."]}, "run_times": {"this_property": ["r²SCAN single point with band energies, 6 runs (6 atoms, 8×8×8 k-mesh): from 8 s (bands at 84 k-points) to 20 s (bands at 320 k-points) on 4 vCPUs (AMD EPYC), summing to 77 s.", "r²SCAN single point with band energies (6 atoms, 8×8×8 k-mesh, bands at 511 k-points): 9 s on 16 vCPUs (AMD EPYC).", "BoltzTraP2, band interpolation and Boltzmann transport, 4 runs (6 atoms, 7 bands): from 6 s (45 irreducible k-points) to 7 s (511 irreducible k-points) on 4 vCPUs (AMD EPYC), summing to 27 s.", "Together these used 9.3 vCPU-minutes."]}}